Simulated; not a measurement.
{"formula": "Fe3B", "space_group": "I-4", "property": "lattice thermal conductivity", "of": {"temperature_K": 300}, "method": {"name": "the phonons' Boltzmann equation with three-phonon, four-phonon and isotope scattering but none by electrons or spins, and wave-like tunnelling between branches, on forces from r²SCAN", "program": "The DFT code, phono3py 4.13 and FourPhonon 1.3, with our own scripts for the force constants", "known_error": "In our test on six metals, against the lattice's part in published calculations that have the electrons' scattering, three came within 15% and three were about 2 to 4 times too high, and four carbides and nitrides that we checked for their high values were 4 to 9 times too high."}, "notes": ["The conductivity is a mean over directions, for the perfect lattice as it is at 0 K, whether or not that survives to this temperature.", "The force constants were fitted to the forces in 86 randomly displaced supercells, without the long-range forces of Born charges, which need a gap.", "The forces are those of the ferromagnetic state that was calculated, at 0 K. Heat that the spins carry is left out, and so is their scattering of phonons. That scattering would lower the lattice's part, above all where the spins are disordered.", "In r²SCAN the crystal has no gap, or one of under 0.1 eV. Heat that electrons carry, which is most of a good metal's, is left out, and so is their scattering of phonons. In our test, InAs, InSb and black phosphorus, whose calculated gaps are under 0.1 eV, came within 13% of their measured conductivities. Cu, TiC and θ-TaN came within 15% of the lattice's part in published calculations that have that scattering, but W was 4 times as high. Al was about 2 to 3.5 times as high as published even without it. TiN, HfN, TaC and NbC, which were checked for their high values, were 4 to 9 times as high as published lattice parts.", "The strongest bonds set the cubic forces' share, which says little of a loosely held atom.", "The carriers' medians are weighted by the heat that each mode carries, and that of the free path needn't be the product of the other two. These medians follow whichever modes still carry the heat, so more scattering can raise them.", "Branches are counted from the lowest at each wavevector.", "The phonons' mesh has 450 wavevectors, and a listed mode's share of the heat is that of all its equivalent wavevectors together. The modes nearest Γ also stand for the longer waves that the mesh misses, so their shares, and those of the lowest frequencies, depend on the mesh.", "Tunnelling between branches is in the conductivity, and is left out of the shares of the heat and of the medians.", "The grains' walls are taken to scatter every phonon. The values by axis within one grain have the bulk crystal's tunnelling.", "An element's sites are numbered in the order in which the structure lists them.", "The heat capacity and the diffusivity too are the vibrations' alone.", "The supercells' electrons are smeared by 0.2 eV, which weakens any anomaly that comes from the Fermi surface.", "Wavevectors q are in the reciprocal axes of the conventional cell.", "The remaining notes are on the crystal's structure and ground state.", "A real form can lie above another if it is made at high pressure or temperature. DFT can also misrank two forms, as r²SCAN puts rutile above anatase, and hcp Co above bcc.", "r²SCAN puts the magnetic metals Cr, Fe and Co too low in energy beside many of their compounds, so one that has been made can seem unstable, most of all where that element is among its competing phases.", "r²SCAN can give a metal moments that are too large, or that the real one lacks, and can choose the wrong order."], "caution": "The crystal's structure or ground state is in some doubt; see the notes after the results.", "structure": {"cell": {"a": 8.605, "c": 4.268}, "sites": [["Fe", "8g", 0.0212, 0.1387, 0.2357], ["Fe", "8g", 0.0861, 0.6039, 1.0018], ["Fe", "8g", 0.1829, 0.715, 0.511], ["B", "8g", 0.0346, 0.2069, 0.7329]], "relaxed_in": "r²SCAN", "starting_structure": "a calculated one from the Materials Project"}, "values": {"conductivity_W_per_m_K": 10, "conductivity_by_axis_W_per_m_K": {"a": 9.6, "b": 9.6, "c": 11}, "isotopically_pure_conductivity_W_per_m_K": 10, "conductivity_in_100_nm_grains_W_per_m_K": 6.6, "conductivity_by_axis_within_one_100_nm_grain_W_per_m_K": {"a": 6.0, "b": 6.0, "c": 7.6}, "frequency_below_which_heat_is_carried_in_100_nm_grains_cm-1": {"50%": 111, "90%": 221}, "percent_of_heat_by_the_lowest_three_branches_in_100_nm_grains": 54, "lattice_thermal_diffusivity_mm2_per_s": 2.9, "isochoric_heat_capacity_MJ_per_m3_K": 3.53, "heat_carriers": {"median_free_path_nm": 44, "median_speed_km_per_s": 3.5, "median_lifetime_ps": 11, "percent_of_heat_capacity_that_carries_half_the_heat": 0.81}, "frequency_below_which_heat_is_carried_cm-1": {"50%": 76, "90%": 197}, "percent_of_heat_by_frequency_cm-1": {"0 to 50": 27, "50 to 75": 16, "75 to 100": 16, "100 to 125": 12, "125 to 150": 7, "150 to 175": 7, "175 to 200": 3, "200 to 225": 3, "225 to 250": 3, "over 250": 4}, "percent_of_heat_by_branch": {"1": 22, "2": 23, "3": 21, "4": 10, "5": 3, "6": 4, "7 to 48": 17}, "modes_that_carry_the_most_heat": [{"branch": 3, "at": "q = (1/5, 0, 0)", "equivalent_wavevectors": 4, "frequency_cm-1": 48, "speed_km_per_s": 6.1, "lifetime_ps": 50, "percent_of_heat": 7.8}, {"branch": 3, "at": "q = (1/5, 0, 1/9)", "equivalent_wavevectors": 8, "frequency_cm-1": 76, "speed_km_per_s": 6.0, "lifetime_ps": 13, "percent_of_heat": 3.6}, {"branch": 2, "at": "q = (1/5, 0, 1/9)", "equivalent_wavevectors": 8, "frequency_cm-1": 47, "speed_km_per_s": 4.0, "lifetime_ps": 27, "percent_of_heat": 3.2}, {"branch": 1, "at": "q = (1/5, 0, 0)", "equivalent_wavevectors": 4, "frequency_cm-1": 29, "speed_km_per_s": 3.7, "lifetime_ps": 54, "percent_of_heat": 3.0}, {"branch": 2, "at": "q = (1/5, 0, 0)", "equivalent_wavevectors": 4, "frequency_cm-1": 33, "speed_km_per_s": 4.4, "lifetime_ps": 37, "percent_of_heat": 2.9}, {"branch": 3, "at": "q = (0, 0, 1/9)", "equivalent_wavevectors": 2, "frequency_cm-1": 59, "speed_km_per_s": 6.7, "lifetime_ps": 25, "percent_of_heat": 2.7}, {"branch": 1, "at": "q = (1/5, 0, 1/9)", "equivalent_wavevectors": 8, "frequency_cm-1": 41, "speed_km_per_s": 3.5, "lifetime_ps": 28, "percent_of_heat": 2.6}, {"branch": 3, "at": "q = (1/5, 1/5, 0)", "equivalent_wavevectors": 4, "frequency_cm-1": 76, "speed_km_per_s": 6.7, "lifetime_ps": 16, "percent_of_heat": 2.5}], "heat_capacity_weighted_anharmonic_linewidth_percent_of_frequency": 0.89, "cubic_forces_at_classical_thermal_displacements_percent_of_harmonic": 14, "four_phonon_percent_of_heat_carrying_phonons_scattering": 4, "tunnelling_percent_of_conductivity": 3}, "ground_state": {"method": "r²SCAN", "program": "dft", "energy_above_hull_meV_per_atom": 38, "magnetic_order": "ferromagnetic"}, "notes_on_the_results": {"notes": ["The conductivity would be 4% higher without four-phonon scattering, and 1% lower in the relaxation-time approximation.", "Our own correction for the longest sound waves, which phono3py's mesh samples poorly, gives 15% of the conductivity.", "Tunnelling isn't calculated again for the mean values without four-phonon scattering, with one isotope of each element and in grains, but is held at 0.31 W/(m K).", "By the fitted force constants, the lowest optical mode at Γ is 89 cm⁻¹, moving the atoms mostly perpendicular to c, with 92% of its kinetic energy on Fe (50% on Fe1 and 31% on Fe3); and the lowest mode of the waves that double the cell, at q = (1/2, 1/2, 0), is 67 cm⁻¹, moving the atoms mostly perpendicular to c, with 93% of its kinetic energy on Fe (50% on Fe1 and 30% on Fe3).", "A separate calculation of its harmonic spectrum, by frozen waves, found no imaginary mode at its own wavevectors.", "The remaining notes are on the crystal's structure and ground state.", "Another structure of this formula, one from the Materials Project in space group Pnma, lies 16 meV per atom below the crystal."]}, "run_times": {"this_property": ["Drawing of randomly displaced supercells: 2 s on 4 vCPUs (Intel Xeon).", "r²SCAN single point, 90 runs (spin-polarised): from 57 s (48 atoms, 36 k-points) to 5.9 min (80 atoms, 36 k-points) on 16 vCPUs (AMD EPYC), summing to 3.2 h.", "phono3py and FourPhonon, phonon Boltzmann transport with three-phonon scattering and randomly sampled four-phonon processes, after a fit of force constants to given forces (16 atoms, 450 three-phonon q-points): 3.9 min on 16 vCPUs (Intel Xeon).", "Together these used 52 vCPU-hours."]}}